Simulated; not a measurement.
{"formula": "Li2ErTmS4", "space_group": "P2/m", "property": "relaxed structure and formation energy", "method": {"name": "r²SCAN", "program": "our DFT code", "known_error": "On compounds of trivalent lanthanides with 4f in the core in our tests, it missed measured volumes by 1.5% and five formation enthalpies by 0.1 eV per atom on average. Its competing phases and elements may have used any of our builds. Put on one zero, their energies agreed within 0.13 meV per atom in nine of ten, but about one magnetic run in fifty ended in another state."}, "notes": ["A learned potential took the relaxation's first steps, and DFT finished it. No distortion of lower symmetry was looked for, except any that an order of spins or orbitals brings, so the crystal may be unstable against one.", "The hull is built from a list of measured and predicted phases of these elements, in the same method. Most of those were relaxed by a learned potential and then loosely by DFT, which in a few left the potential's cell as it was.", "A label such as Li1 counts that element's sites, in the structure's order.", "The formation energy is relative to bcc Li, hcp Er (taken without spin, though weak 5d moments would lower that metal by about 20 meV per atom in r²SCAN with 4f frozen), hcp Tm (taken without spin, though weak 5d moments would lower that metal by about 25 meV per atom in r²SCAN with 4f frozen) and orthorhombic S₈.", "Our list of phases has no other structure of this formula, so none was compared.", "Er and Tm are calculated as trivalent, with their 4f electrons held in the core, so those moments and levels are left out. Their PAW files are pslibrary's, regenerated with an added f projector that was set by agreement with VASP.", "Holding 4f in the core leaves false steps in formation energy from one lanthanide to the next. The energy above the hull mostly cancels these steps. A frozen 4f shell overstates the lanthanides' contraction. In our r²SCAN tests against measured cells, insulators' volumes were typically 2% too large with Pr or Nd and 1 to 2% too small with Dy to Tm, against 0.5% too large with Y, La or Lu. Tm's empty 4f level may really lie below the conduction band, and narrow the gap.", "The gap in r²SCAN is usually too narrow, unless a real 4f level lies inside it."], "values": {"formation_energy_eV_per_atom": -2.138, "energy_above_hull_meV_per_atom": 0, "band_gap_eV": 2.43, "gap_is_direct": false, "least_direct_gap_eV": 2.44, "density_g_per_cm3": 5.02, "volume_Å3_per_atom": 19.8, "magnetic_order_without_4f_moments": "none", "dimensions_of_bonding": 3, "is_polar": false, "nearest_neighbours_Å": {"Tm–S": 2.69, "Er–S": 2.7, "Li–S": 2.71}, "neighbours": {"Li1": "6 S at 2.72 Å [LiS₆ octahedron]", "Li2": "6 S at 2.71 Å [LiS₆ octahedron]", "Er": "6 S at 2.70 Å [ErS₆ octahedron]", "Tm": "6 S at 2.69 Å [TmS₆ octahedron]", "S1": "1 Tm at 2.69 Å, 2 Er at 2.70 Å and 3 Li (2 at 2.71 and 1 at 2.72 Å)", "S2": "2 Tm at 2.69 Å, 1 Er at 2.70 Å and 3 Li (1 at 2.71 and 2 at 2.72 Å)"}, "shortest_distances_of_other_pairs_Å": {"Li–Er": 3.8, "Li–Tm": 3.8, "Li–Li": 3.86, "Er–Er": 3.86, "Er–Tm": 3.86, "Tm–Tm": 3.86}, "lowest_mixture_of_other_formulas": [{"formula": "LiErS2", "space_group": "R-3m", "share_of_atoms": 0.5, "formation_energy_eV_per_atom": -2.135, "structure_is_from": "the Materials Project"}, {"formula": "LiTmS2", "space_group": "R-3m", "share_of_atoms": 0.5, "formation_energy_eV_per_atom": -2.141, "structure_is_by_analogy": true}], "energy_above_that_mixture_meV_per_atom": 0}, "structure": {"cell": {"a": 6.543, "b": 3.855, "c": 6.677, "beta": 109.89}, "sites": [["Li", "1a", 0, 0, 0], ["Li", "1f", 0, 0.5, 0.5], ["Er", "1e", 0.5, 0.5, 0], ["Tm", "1g", 0.5, 0, 0.5], ["S", "2m", 0.2525, 0, 0.7497], ["S", "2n", 0.253, 0.5, 0.2521]], "relaxed_in": "r²SCAN", "before_relaxation": {"source": "a calculated one from the Alexandria database", "space_group": "P2/m", "cell": {"a": 6.549, "b": 3.87, "c": 6.699, "beta": 109.87}, "sites": [["Li", "1a", 0, 0, 0], ["Li", "1f", 0, 0.5, 0.5], ["Er", "1e", 0.5, 0.5, 0], ["Tm", "1g", 0.5, 0, 0.5], ["S", "2m", 0.2513, 0, 0.7497], ["S", "2n", 0.2518, 0.5, 0.252]]}}, "notes_on_the_results": {"notes": ["Through its 6 S, Li1 shares edges with 6 Li, 4 Er and 2 Tm, and corners with 6 Tm. Through its 6 S, Li2 shares edges with 6 Li, 2 Er and 4 Tm, and corners with 6 Er. Through its 6 S, Er shares edges with 6 Li, 2 Er and 4 Tm, and corners with 6 Li. Through its 6 S, Tm shares edges with 6 Li, 4 Er and 2 Tm, and corners with 6 Li.", "No moments survive from a start with parallel spins.", "The band gap is indirect, from a point near k = (0.07, 0.05, −0.15) to the zone-boundary point k = (0.5, 0.5, −0.5). The least direct gap lies at Γ. Here k is in the reciprocal axes of the conventional cell."]}, "run_times": {"relaxation_and_ground_state": ["The learned potential PET-OMat, first guess at the structure, which DFT may not use (8 atoms): 8 s on 4 vCPUs (Intel Xeon).", "Our DFT code, r²SCAN single point, 2 runs (8 atoms): 14 s (54 k-points, spin-polarised) and 14 s (240 k-points) on 4 vCPUs (Intel Xeon).", "Our DFT code, r²SCAN relaxation (8 atoms, 54 k-points, 6 steps): 19 s on 4 vCPUs (Intel Xeon).", "Our DFT code, r²SCAN single point with band energies, 2 runs (8 atoms, 54 k-points): 9 s (bands at 34 k-points) and 21 s (bands at 137 k-points) on 4 vCPUs (Intel Xeon).", "Together these used 5.7 vCPU-minutes."]}}